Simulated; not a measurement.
{"formula": "NdOs4P12", "space_group": "Im-3", "property": "surface energy and work function", "of": {"face": "(1 1 0)", "terminations": ["2 P, with Os2P2 at 0.82 Å beneath it as cut", "P, with 2 P at 0.40 Å beneath it as cut"]}, "method": {"name": "r²SCAN on a slab", "program": "our DFT code", "known_error": "In our r²SCAN tests, work functions were 0.2 eV too low on average and up to 0.7 (37 faces of 16 crystals), and five elements' mean surface energies within 21% of measurement; compounds' are untested."}, "notes": ["The surface stress is rough: in our test on one face of a metal, it went from 0.8 to 1.9 N/m with the mesh and the thickness.", "The cut breaks 8.6 Os–P (2.37 Å), 6.5 Nd–P (3.12 Å), 4.3 Nd–Os (3.51 Å) and 4.3 P–P (2.32 Å) bonds per nm², for the two new faces together.", "The slab's two sides differ, so its energy and stress are their means, and any pair of numbers is in the order of the terminations.", "The slab is bare and stoichiometric. A learned potential (PET-OMat) chose its cut and starting positions, from which r²SCAN relaxed it, with its middle held. A reconstruction may have been missed, and no other thickness was tried.", "The values leave out spin–orbit coupling.", "The remaining notes are on the crystal's structure and ground state.", "Nd is calculated as trivalent, with its 4f electrons held in the core, so their moment and levels are left out. Its PAW file is pslibrary's, regenerated with an added f projector that was set by agreement with VASP.", "The ground state's values with spin–orbit coupling are our DFT code's without it, plus the changes that VASP finds in r²SCAN, since our DFT code can't add it with our PAW files that hold 4f electrons in the core."], "structure": {"cell": {"a": 8.099}, "sites": [["Nd", "2a", 0, 0, 0], ["Os", "8c", 0.25, 0.25, 0.25], ["P", "24g", 0, 0.1431, 0.357]], "relaxed_in": "r²SCAN", "starting_structure": "a calculated one from the Materials Project", "slab": {"atoms": 34, "thickness_A": 11.5, "surface_cell": {"a": 7.01, "b": 7.01, "gamma": 109.5}}}, "values": {"mean_surface_energy_J_per_m2": 1.68, "work_function_eV": [4.85, 4.71], "mean_tensile_surface_stress_averaged_over_directions_N_per_m": -0.4, "outer_atoms_move_out_from_slab_middle_A": [{"P": -0.17}, {"P": -0.27}]}, "ground_state": {"method": "r²SCAN", "program": "our DFT code", "energy_above_hull_meV_per_atom": 15, "magnetic_order_without_4f_moments": "none"}, "notes_on_the_results": {"notes": ["Another cut of this face gives 1.74 J/m², as the mean of its two sides."]}, "run_times": {"this_property": ["The learned potential PET-OMat, first guess at the structure, which DFT may not use (17 atoms): 9 s on 4 vCPUs (AMD EPYC).", "The learned potential PET-OMat, screening and relaxations of candidate slabs, 4 runs: from 89 s (at most 112 atoms, 1 face) to 3.6 min (at most 112 atoms, 7 faces) on 16 vCPUs (AMD EPYC), summing to 9.5 min.", "Our DFT code, r²SCAN relaxation in a fixed cell, 5 runs (cell with vacuum): from 35 s (51 atoms, 25 k-points, 6 steps) to 6.8 min (68 atoms, 24 k-points, 11 steps) on 16 vCPUs, summing to 14 min.", "Our DFT code, r²SCAN single point, 9 runs: from 45 s (17 atoms, 768 k-points) to 3.0 min (68 atoms, 40 k-points, cell with vacuum) on 16 vCPUs, summing to 14 min.", "Together these used 10 vCPU-hours.", "These runs were for 5 cuts of its faces together."]}}